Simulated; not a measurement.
{"formula": "NbMn12", "space_group": "I-4m2", "property": "orbital make-up of the electronic states", "method": {"name": "r²SCAN, with Löwdin's projections of the states", "program": "our DFT code", "known_error": "In our tests on 61 crystals, our DFT code and VASP agreed within 0.05 eV on a centre and 1 point on a share nine times in ten, but another choice of orbitals often changes a share by 10 to 60% of itself, and typically moves a centre by 0.1 eV, or by 0.3 for an early metal's d and 0.7 for a metal's p."}, "notes": ["Our DFT code projects the states on free atoms' orbitals, made orthogonal by Löwdin's method, and our own script averages over energy, so counts and shares are approximate.", "A shell's centre is the mean energy of the middle 80% of its filled states, over all its element's atoms, and its marks are the means around their 10% and 90% points. Its count includes its share of the bonds, so a formally empty shell has one too.", "Energies are from the Fermi level, and states are counted down to −12 eV, or −17 for Nb 4d. A shell may have gaps between its marks, so its centre is a mean and needn't be a level. Weight in a distant band can pull a mark far out, and the centre too.", "Densities of states are of both spins, and are converged to about 5%, except beside narrow peaks and in dips. Those at the Fermi level are averaged over about 0.1 eV, so beside a steep edge they take in its tail.", "The rest of the states lies in shells that aren't named, such as most elements' outer s, or in no orbital, as between the atoms. Most metals' empty p shells aren't projected on, so their neighbours' counts and shares take in part of that weight.", "The remaining notes are on the crystal's structure and ground state.", "A non-collinear magnetic order, of which none was calculated, may be lower.", "r²SCAN can give a metal moments that are too large, or that the real one lacks, and can choose the wrong order.", "r²SCAN's large moments on Mn made several metals' volumes over 5% too large in our tests."], "values": {"filled_shells": {"Nb 4d": {"electrons_per_atom": 4.6, "centre_eV": -1.46, "lower_mark_eV": -4.2, "upper_mark_eV": -0.3}, "Mn 3d": {"electrons_per_atom": 5.6, "centre_eV": -3.14, "lower_mark_eV": -4.5, "upper_mark_eV": -1.1}}, "states_at_the_fermi_level_per_eV_per_atom": 0.38, "mean_states_per_eV_per_atom_in_ranges_from_the_fermi_level": {"−1.5 to 0 eV": 0.8, "−0.3 to 0 eV": 0.67, "0 to 0.3 eV": 0.42, "0 to 1.5 eV": 1.12}, "shares_at_the_fermi_level_percent": {"Mn 3d": 64, "Nb 4d": 16, "the rest": 20}, "states_at_the_fermi_level_per_eV_per_atom_of_its_element": {"Nb 4d": 0.81, "Mn 3d": 0.26}}, "structure": {"cell": {"a": 8.752, "c": 4.977}, "sites": [["Nb", "2a", 0, 0, 0], ["Mn", "8h", 0.2475, 0.7475, 0.25], ["Mn", "8i", 0.2121, 0, 0.5287], ["Mn", "8i", 0.346, 0, 0.036]], "relaxed_in": "r²SCAN", "starting_structure": "a calculated one from the Open Quantum Materials Database"}, "ground_state": {"method": "r²SCAN", "program": "our DFT code", "energy_above_hull_meV_per_atom": 107, "magnetic_order": "antiferromagnetic"}, "notes_on_the_results": {"notes": ["Within 1.5 eV of the Fermi level the density of states, per eV and atom and averaged over about 0.1 eV, is highest (2.26) at +0.70 eV. It stays above half of that from +0.53 to +1.23 eV. Within 1.5 eV of the Fermi level it is lowest (0.34) at +0.35 eV.", "The remaining notes are on the crystal's structure and ground state.", "The crystal's relaxation began in space group I4/mmm with 13 atoms in the primitive cell, and didn't keep that symmetry."]}, "run_times": {"this_property": ["Our DFT code, r²SCAN single point with density of states (26 atoms, 112 k-points, 832-point k-mesh for the density of states, spin-polarised): 2.6 min on 16 vCPUs (AMD EPYC)."]}}